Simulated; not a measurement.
{"formula": "Cs2CuCl4", "space_group": "Pnma", "property": "relaxed structure and ground state", "method": {"name": "vdW-DF2", "program": "VASP 6.6.1", "in_general": "The crystal is relaxed with density functional theory in VASP, a plane-wave PAW code, using vdW-DF2, a nonlocal van der Waals functional, with spin. DFT starts from a learned potential's guess (PET-MAD or PET-OMat) where that lies near the starting structure, and from the starting structure too where the guess goes far. A few collinear magnetic orders are tried wherever a moment survives, and the relaxation keeps the starting symmetry unless such an order lowers it. All this is at 0 K, for perfectly ordered crystals, without zero-point energy, spin–orbit coupling or a Hubbard U. VASP gives the energies, forces and stresses, and our own optimiser moves the atoms and the cell, with the stress corrected for the finite cutoff."}, "caution": "Some of these results are doubtful; see the notes after them.", "values": {"volume_Å3_per_atom": 34.69, "density_g_per_cm3": 3.22, "formation_energy_eV_per_atom": -1.673, "band_gap_eV": 0.35, "least_direct_gap_eV": 0.35, "magnetic_order": "antiferromagnetic", "net_spin_moment_μB_per_formula_unit": 0.0, "largest_atomic_spin_moment_μB": 0.5}, "structure": {"cell": {"a": 9.973, "b": 7.732, "c": 12.596}, "sites": [["Cs", "4c", 0.0083, 0.25, 0.1707], ["Cs", "4c", 0.1327, 0.25, 0.603], ["Cu", "4c", 0.2302, 0.25, 0.9181], ["Cl", "4c", 0.0008, 0.25, 0.8781], ["Cl", "4c", 0.3479, 0.25, 0.0778], ["Cl", "8d", 0.2068, 0.0174, 0.3569]], "relaxed_in": "vdW-DF2", "starting_structure": "a measured one from the Crystallography Open Database", "before_relaxation": {"space_group": "Pnma", "cell": {"a": 9.76, "b": 7.609, "c": 12.397}, "sites": [["Cs", "4c", 0.0056, 0.25, 0.1748], ["Cs", "4c", 0.134, 0.25, 0.6032], ["Cu", "4c", 0.2305, 0.25, 0.9181], ["Cl", "4c", 0.0054, 0.25, 0.8812], ["Cl", "4c", 0.343, 0.25, 0.0751], ["Cl", "8d", 0.2063, 0.0112, 0.3556]]}}, "measured": ["Measured at an unlisted temperature: a = 9.760 Å, b = 7.609 Å and c = 12.397 Å (McGinnety, Journal of the American Chemical Society 94, 8406, 1972; COD 4124510). The relaxed volume is 5.5% larger. In the measured cell, the relaxed fractional coordinates put every atom within 0.06 Å of its measured place."], "notes_on_the_results": {"notes": ["Relaxed Cs₂CuCl₄: space group Pnma, 28 atoms in the primitive cell, 34.69 Å³ per atom, 3.22 g/cm³", "Neighbours: Cs1 has 9 Cl at 3.52 to 3.92 Å and 1 Cu at 3.88 Å. Cs2 has 11 Cl at 3.64 to 4.13 Å and 2 Cu at 4.02 and 4.09 Å. Cu has 4 Cl (2 at 2.29, 1 at 2.33 and 1 at 2.34 Å) [CuCl₄, with angles of 99, 101, 129 and 133°]. Cl1 has 1 Cu at 2.34 Å and 5 Cs at 3.68 to 3.92 Å. Cl2 has 1 Cu at 2.33 Å and 5 Cs at 3.55 to 3.88 Å. Cl3 has 1 Cu at 2.29 Å and 5 Cs at 3.52 to 4.13 Å.", "DFT ends in this structure both from the starting structure and from a learned potential's guess.", "Formation energy: −1.673 eV per atom, from bcc Cs (space group Im-3m), fcc Cu (space group Fm-3m) and Cl₂ molecules.", "Magnetism: undecided, since the lowest states are too close to rank with confidence. One has a net moment of 1.0 μB per formula unit, and the results here are for another, which is antiferromagnetic, with no net moment. Spins are opposed in all of the Cu–Cu pairs at 6.35 Å and in none at 6.54 Å. The spins form alternating (010) layers, 3.9 Å apart. The moments within atomic spheres, whose radii are about 0.4 of each atom's shortest bond and so grow with it, are Cu ±0.50, Cl1 ±0.08, Cl2 ±0.09, Cl3 ±0.09 μB. With these spins parallel, the net moment is 1.00 μB per formula unit, which counts the spin outside the spheres too.", "This is the lowest state found from ten collinear starts. On the structure relaxed from parallel spins, rougher runs with fewer k-points give the states these energies in meV per Cu, by the share of Cu–Cu pairs that are opposed: half at 6.35 Å and all at 6.54 Å, −1.1; half at 6.35 Å and none at 6.54 Å, −1.0; half at 6.35 Å and half at 6.54 Å, −0.8; this order (all at 6.35 Å and none at 6.54 Å), −0.7; parallel, 0. With the full k-points, and relaxed only where that promised a gain, this state lies 0.6 meV per Cu below parallel spins. Relaxing this order promised next to no gain, so its structure is the one to which the parallel start relaxed. The order that is lowest in the list has no final run to set against this one, so the pattern of the opposed spins is in doubt. The gap depends on the order: in vdW-DF2 and on the same k-points, the other state, with a net moment of 1.0 μB per formula unit, has a gap that is 0.08 eV narrower. In the rougher runs, an opposed order at −0.8 meV per Cu has a gap in vdW-DF2 that is 0.17 eV wider than parallel spins'. The list leaves out further states, from −0.6 up.", "Band gap (vdW-DF2): 0.35 eV, direct, at the zone-boundary point k = (0, 0, 0.5). The valence bands are as high at Γ, to within 0.01 eV. Here k is in the reciprocal axes of the conventional cell."], "on_the_method": {"caveats": ["Relaxing this order promised next to no gain, so its structure is the one to which the parallel start relaxed. The order that is lowest in the list has no final run to set against this one, so the pattern of the opposed spins is in doubt."]}}, "run_times": {"this_calculation": ["The learned potential PET-MAD, first guess at the structure, which DFT may not use (28 atoms): 10 s on 4 vCPUs (AMD EPYC).", "VASP, vdW-DF2 single point, 18 runs: from 1.9 min (28 atoms, 12 k-points, light settings) to 19 min (56 atoms, 8 k-points, spin-polarised, light settings) on 32 vCPUs, summing to 2.2 h.", "The learned potential PET-OMat, finite-difference Hessian to precondition DFT's relaxation, 2 runs (28 atoms): 12 to 13 s each on 4 vCPUs (AMD EPYC).", "VASP, vdW-DF2 relaxation, 2 runs (28 atoms, spin-polarised): 12 min (8 k-points, 4 steps) and 35 min (24 k-points, 7 steps) on 32 vCPUs (AMD EPYC).", "VASP, vdW-DF2 single point with band energies (28 atoms, 24 k-points, bands at 74 k-points, spin-polarised): 29 min on 32 vCPUs (AMD EPYC).", "Together these used 110 vCPU-hours."]}}